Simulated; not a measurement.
{"formula": "Ba2Sr5B4S13", "space_group": "C2/c", "property": "effective masses", "method": {"name": "r²SCAN without spin–orbit coupling or phonons, as the bare bands' conductivity masses, averaged over each edge's carriers at 300 K", "program": "The DFT code and BoltzTraP2 26.3.1"}, "notes": ["A carrier's mass is the harmonic mean over directions.", "The distance to the next band is the least at one k-point, among the states within 0.1 eV of the edge.", "A density-of-states mass gives the effective density of states at 300 K, and can lie under the conductivity mass where a band isn't parabolic.", "Coordinates of k are in the reciprocal axes of the conventional cell.", "The remaining notes are on the crystal's structure and ground state.", "The gap in r²SCAN is typically 20 to 30% too narrow, by our tests."], "caution": "Some of these results are doubtful; see the notes after them.", "structure": {"cell": {"a": 9.906, "b": 23.454, "c": 9.888, "beta": 90.11}, "sites": [["Ba", "4e", 0, 0.0089, 0.25], ["Ba", "4e", 0, 0.3297, 0.25], ["Sr", "4e", 0, 0.5018, 0.25], ["Sr", "8f", 0.1071, 0.1715, 0.9754], ["Sr", "8f", 0.2259, 0.3273, 0.6432], ["B", "8f", 0.0981, 0.3831, 0.9275], ["B", "8f", 0.1785, 0.1151, 0.6508], ["S", "4e", 0, 0.1997, 0.25], ["S", "8f", 0.0494, 0.4186, 0.5058], ["S", "8f", 0.0947, 0.0777, 0.5141], ["S", "8f", 0.1023, 0.3044, 0.9321], ["S", "8f", 0.1811, 0.194, 0.6486], ["S", "8f", 0.2333, 0.4213, 0.8442], ["S", "8f", 0.2471, 0.0799, 0.7983]], "relaxed_in": "r²SCAN", "starting_structure": "a calculated one from the Materials Project"}, "values": {"electron_mass_mₑ": 4.0, "electron_masses_by_direction_mₑ": {"along c": 2.6, "along a": 3.5, "along b": 11}, "electron_density_of_states_mass_mₑ": 6.0, "effective_density_of_conduction_states_at_300_K_per_cm3": 3.7e+20, "conduction_bottom_at": "near k = (0, 0, 0.17)", "distance_to_the_next_conduction_band_eV": 0.0, "hole_mass_mₑ": 10, "hole_masses_by_direction_mₑ": {"at 13° from a": 7.0, "at 13° from the normal to the ab plane": 10, "along b": 20}, "hole_density_of_states_mass_mₑ": 7.7, "effective_density_of_valence_states_at_300_K_per_cm3": 5.4e+20, "valence_top_at": "near k = (0, 0, 0.17)", "distance_to_the_next_valence_band_eV": 0.0}, "ground_state": {"method": "r²SCAN", "program": "dft", "energy_above_hull_meV_per_atom": 0, "magnetic_order": "none"}, "notes_on_the_results": {"on_the_method": {"known_error": "We have no test on bands as narrow as its electrons' and holes', whose masses depend strongly on the functional, and whose real carriers often hop as small polarons."}}, "run_times": {"this_property": ["r²SCAN single point with band energies, 7 runs (48 atoms, 12 k-points): from 14 s (bands at 2 k-points) to 2.8 min (bands at 320 k-points) on 16 vCPUs (AMD EPYC), summing to 10 min.", "BoltzTraP2, band interpolation and Boltzmann transport (48 atoms, 16 bands, 470 irreducible k-points): 11 s on 4 vCPUs (Intel Xeon).", "Together these used 2.8 vCPU-hours."]}}